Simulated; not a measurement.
{"formula": "KLiO", "space_group": "Cmce", "property": "large polarons", "method": {"name": "r²SCAN, by Fröhlich's model and Feynman's solution of it, from the band masses, the Born charges and the vibrations at Γ", "program": "dft", "known_error": "In our tests on six simple semiconductors and halides, the electrons' coupling lay within 20% of the value that follows from measurements in five (listed by Devreese, arXiv:cond-mat/0004497) and was half of it in CuCl (whose measured phonon we took from memory), and holes, edges of d or f bands and compounds of Pb, Bi or Po weren't tested."}, "notes": ["Masses are in electron masses, at the polar phonons' energy from each band edge, and α is the Fröhlich coupling. The model leaves out short-range forces, which can trap a carrier whatever its α.", "Here k is in the reciprocal vectors of the cell that is given.", "The remaining notes are on the crystal's structure and ground state.", "The gap in r²SCAN is typically 20 to 30% too narrow, by our tests."], "caution": "Some of these results are doubtful; see the notes after them.", "values": {"electron_frohlich_coupling": 2.99, "electron_polaron_binding_meV": 141, "electron_polaron_mass_m_e": 0.89, "hole_frohlich_coupling": null, "hole_polaron_binding_meV": null, "hole_polaron_mass_m_e": null, "mean_longitudinal_polar_phonon_meV": 45}, "structure": {"cell": {"a": 8.586, "b": 6.357, "c": 6.392}, "sites": [["K", "8d", 0.1771, 0, 0], ["Li", "8f", 0, 0.1249, 0.3739], ["O", "8f", 0, 0.1699, 0.6668]], "relaxed_in": "r²SCAN", "starting_structure": "a calculated one from the Materials Project"}, "ground_state": {"method": "r²SCAN", "program": "dft", "energy_above_hull_meV_per_atom": 8, "magnetic_order": "none"}, "notes_on_the_results": {"notes": ["ε∞ is 2.84 and ε₀ is 9.29, and 1/ε∞ − 1/ε₀, as a mean over directions, is 0.244. The longitudinal polar modes that screen most lie between 29 and 85 meV.", "Electrons, at Γ: the conductivity mass is 0.47, and α uses ⟨√m⟩² = 0.47. Summed over the polar modes, α is 2.99, and with a mean phonon of 45 meV the length √(ħ/2mω) is 13.3 Å. The polaron is bound by 141 meV, and its mass is 0.89.", "Holes, at Γ: the conductivity mass is 3.3, and α uses ⟨√m⟩² = 6.2, over 2 bands. Summed over the polar modes, α is 10.92, and with a mean phonon of 44 meV the length √(ħ/2mω) is 3.7 Å. The polaron is bound by 689 meV, and its mass is 2700. With the band's anisotropy, the coupling is taken to add to the polaron's mass as α = 15.10 would in a round band. The bands' mixing, which is left out, would make the polaron heavier. By direction and band, the masses run from about 1.1 to 92 or more, so one mass stands for them only roughly. The polaron's binding and mass are unsure, since so strongly coupled a carrier may well trap itself and hop, which a large polaron's model doesn't describe. None of these numbers for the holes counts as a value, since in r²SCAN another valley at a point near k = (0.61, 0.1, 0.09), or a flat stretch of the band, lies within 0.05 eV of their edge, and the model leaves that out.", "The lowest vibration at Γ, at 24 cm⁻¹, is too near zero to tell whether the crystal would distort."]}, "run_times": {"this_property": ["r²SCAN DFPT Γ-point phonons, permittivity and Born charges with their ground state (12 atoms, 60 k-points, further k-points of its own for the field's response): 21 s on 16 vCPUs (AMD EPYC).", "r²SCAN single point with band energies, 3 runs (12 atoms, 60 k-points): from 6 s (bands at 15 k-points) to 13 s (bands at 56 k-points) on 4 vCPUs (AMD EPYC), summing to 27 s.", "Together these used 7.4 vCPU-minutes."]}}